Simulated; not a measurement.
{"reaction": "[Ge(OH)₅]⁻ + H₂O₂ ⇌ [Ge(HO₂)(OH)₄]⁻ + H₂O", "what": "Exchange of hydroxide, oxide or water for H₂O₂, to give Ge(IV) with 1 × peroxide, at a net charge of −1", "ligand": {"name": "peroxide", "as_a_neutral_molecule": "H₂O₂", "SMILES_without_its_movable_protons,_and_with_its_donors_numbered": "[O-:1][O-:2]"}, "about": "An equilibrium in water at 25 °C and infinite dilution, of the sort that decides what wet etches, cleans and polishes dissolve and keep in solution. A complex here has one central atom, and is given in its lowest form found, with whatever number of bound waters that has. Ions and ligands are crossed to fill series, so many of these species would really precipitate, polymerise or react further, or form too slowly to be seen, and none of that is considered.", "series": ["Exchange of hydroxide, oxide or water for H₂O₂, to give M(IV) with 1 × peroxide, at a net charge of −1", "Exchange of hydroxide, oxide or water for L, with a charge of 0, to give Ge(IV) with 1 × L, at a net charge of −1", "Exchange of hydroxide, oxide or water for H₂O₂, to give Ge(IV) with n × peroxide, at a net charge of −1", "Exchange of hydroxide, oxide or water for H₂O₂, to give Ge(IV) with 1 × peroxide, at a net charge of q"], "method": {"solvent": "There are two models of the water, both inside a continuum. The fuller one gives each solute 12 explicit outer waters, beyond any that are bound to its centre. The other has no outer waters. The continuum has no hydrogen bonds, and hydrates small or highly charged ions too weakly, so without outer waters a reaction that neutralises charge is often too favourable by many powers of ten.", "structures": "The learned potential OrbMol-v2, with a cheap continuum and corrections from DFT, searched the number of bound waters, the donors, the protons' places, the shape and the conformation. The lowest forms were then relaxed in B3LYP-D4 by PySCF, in C-PCM water with SMD's radii, with def2-SVP on H to F, def2-TZVP on heavier atoms (less the main groups' f functions), and diffuse functions on N, chalcogens and halogens. They were ranked by their free energy in ωB97M-V, the main method, less 8 kJ/mol for each bound water, which is our estimate of its gain from outer waters. The lowest was given outer waters, as were any close second and any likely form with one or two more bound waters, which may last only among outer ones. The lowest of those was then taken, by that method and the potential's vibrations, or by DFT's own where those were in doubt. It's used in every method. The model with no outer waters uses the form from which that cluster was begun, which needn't be its own lowest. Except under its clusters, a species is described below as it is with no outer waters.", "outer_waters": "The learned potential searched about 250 arrangements of the outer waters on that form, and B3LYP-D4 relaxed the whole of the likeliest cluster in which the solute keeps its protons and ligands. Its vibrations are from one-sided differences of DFT's forces, less the potential's estimate of their anharmonic error. A solute X has the chemical potential of X(H₂O)₁₂, less that of (H₂O)₁₂ at a twelfth of the liquid's concentration. One minimum so stands for the liquid's many arrangements. Bound waters may come off as it relaxes, which leaves more than 12 outer ones, and those further ones are subtracted at water's own chemical potential. The solute's conformation isn't searched again among the waters, so it may keep an inner hydrogen bond that they would really open. A free ligand, or an ion with only water's ligands, usually has the mean of two or three independent searches. Any CCSD(T) value with outer waters is ωB97M-V's, plus what CCSD(T) changes in the reaction without them, in which each proton is for this counted as H₃O⁺ less H₂O. There is none if a species has another form among the waters.", "free_energies": "All methods share the terms for nuclear motion: a rigid rotor with B3LYP-D4's unscaled harmonic vibrations, from differences of its forces, with Grimme's free-rotor entropy for modes under about 100 cm⁻¹. Small imaginary wavenumbers, which waters' nearly free turns often give, count as real. The terms include the spin's multiplicity and the symmetry number, which for a complex and its clusters is that of its donors on the nearest ideal polyhedron, halved if it's chiral and its ligand isn't. A linear complex has the whole molecule's, if that is larger. Other forms, conformers and orbital degeneracy aren't counted. Solutes are at 1 mol/L, and water is the pure liquid.", "energies": "Final energies are single points by PySCF, in the def2-TZVPD basis with density fitting, in SMD's continuum of water at 25 °C, with SMD18's radii for Br and I and at least 2 Å for each metal. Elements past Kr have def2's scalar-relativistic core potentials, and there is no other relativity, no spin–orbit coupling and no counterpoise correction. The second continuum is C-PCM, with 1.2 times the van der Waals radii (1.32 Å for H, and at least 2.4 Å for metals) and no surface tensions. The values in a vacuum are on the same structures. There most ions with two or more negative charges don't bind their last electrons, which only the basis holds in. CCSD(T) is a composite estimate of its basis limit in a vacuum, with ωB97M-V's solvation energy added: Hartree–Fock in quadruple zeta, MP2's correlation extrapolated from triple and quadruple zeta (both by PySCF), and Psi4's DLPNO-CCSD(T) less its local MP2 in triple zeta, with its normal cut-offs, but for a tight one on pairs and looser ones on triples. The bases are jun-cc-pV(n+d)Z for H, B to F and Al to Cl, cc-pwCVnZ for the d block, and aug-cc-pwCVnZ less its highest diffuse shell for the heavier p block, with core potentials from Cu on. The d block's outer cores and the heavier p block's d shells are correlated, and other cores are frozen. On 14 small reactions of ours, the local approximation was 0.014 eV (0.6% of their mean size) from canonical CCSD(T) on average, and at most 0.04 eV (3%), and bound every complex a little too weakly.", "water": "With outer waters, a water molecule's chemical potential is the step from (H₂O)₁₂ to (H₂O)₁₃, by the means of about 16 searches of each. Without them, it's that of one molecule in the continuum, at 55.34 mol/L.", "properties": "Charges, spins and Wiberg's bond orders are of ωB97M-V's orbitals in SMD, in intrinsic atomic orbitals that are built on the free atoms' Hartree–Fock orbitals. The frontier levels are that calculation's too, where the lowest empty one is often a diffuse state, and the dipole is about the centre of mass.", "tests": "Of 464 species that were searched again with twice the starts, 13 came out over 14 kJ/mol lower with outer waters, which is 2.5 powers of ten in a constant, and 13 as much higher. The largest fall was 25 kJ/mol. Of 925 searches of outer waters on ions that had several, 1 ended over 25 kJ/mol above their middle one, or the lower of two. Such a stray is left out, but wouldn't be noticed in a complex with a ligand, which nearly always has only one. In 189 reactions with no outer waters, ωB97M-V/def2-QZVPPD was 2.9 kJ/mol from the main method on average (4.2% of their free energies' mean size). In 189 reactions with no outer waters, ωB97M-V by Psi4 was 0.9 kJ/mol from the main method on average (1.3% of their free energies' mean size).", "runs": "The runs below include those on rival forms, whose warnings needn't apply to the forms that are used."}, "results": [{"model": "with 12 outer waters", "equation": "[Ge(OH)₅]⁻ + H₂O₂ ⇌ [Ge(HO₂)(OH)₄]⁻ + H₂O", "known_error": "We found too few measured constants of this sort to check it. As a rough guide, this is the check of our binding constants. Against 553 binding constants that were measured, or follow from measured constants, ωB97M-V's values with 12 outer waters were 2.5 powers of ten off on average (50% of their mean size), with a mean error of +1.8.", "scatter": "Independent searches of one solute's outer waters scatter by about 6 kJ/mol, which here is a standard deviation of about 1.3 in the value.", "log₁₀ K of exchange": {"ωB97M-V": 1.8, "PBE0-D3(BJ)": 2.2, "r²SCAN-D4": 2.3, "CCSD(T)": 2.1}, "agreement": "The 4 methods agree in sign, and span 0.5, or 28% of ωB97M-V's value. They share the structures and the model of the water, whose errors aren't in that spread."}, {"model": "with no outer waters", "equation": "[Ge(OH)₅]⁻ + H₂O₂ ⇌ [Ge(HO₂)(OH)₄]⁻ + H₂O", "known_error": "We found too few measured constants of this sort to check it. As a rough guide, this is the check of our binding constants. Against 553 binding constants that were measured, or follow from measured constants, ωB97M-V's values with no outer waters were 9.3 powers of ten off on average (185% of their mean size), with a mean error of +9.3.", "log₁₀ K of exchange": {"ωB97M-V": 1.8, "PBE0-D3(BJ)": 1.6, "r²SCAN-D4": 2.4, "LC-ωPBE-D3(BJ)": 1.5, "CCSD(T)": 2.1}, "agreement": "The 5 methods agree in sign, and span 0.9, or 50% of ωB97M-V's value. They share the structures and the model of the water, whose errors aren't in that spread.", "in_another_continuum": {"ωB97M-V in C-PCM": 2.8}}], "free_energy's_parts_kJ_per_mol": {"ωB97M-V energy in a vacuum": -49.8, "ωB97M-V SMD solvation": 31.0, "B3LYP-D4 nuclear motion, with spin and symmetry": 8.6, "total with no outer waters": -10.1, "ωB97M-V change to the model with outer waters": 0.1, "total with 12 outer waters": -10.0}, "species": [{"species": "[Ge(OH)₅]⁻", "spin": "singlet", "coordination_number": 5, "shape": "trigonal bipyramidal", "bonds_to_the_centre": [{"donor": "OH", "B3LYP-D4_lengths_Å": [1.829, 1.829, 1.833, 1.875, 1.911], "ωB97M-V_bond_orders": [0.68, 0.67, 0.67, 0.6, 0.57]}], "ωB97M-V_charges_e": {"Ge": 1.7, "OH, on average": -0.54}, "most_positive_proton": {"on": "O", "ωB97M-V_charge_e": 0.395, "B3LYP-D4_bond_length_Å": 0.97}, "ωB97M-V_levels_eV": {"highest filled": -10.426, "lowest empty": 0.683}, "ωB97M-V_dipole_D": 5.75, "ωB97M-V_SMD_solvation_energy_kJ_per_mol": -310.9, "CCSD_T1_diagnostic": 0.0137, "B3LYP-D4_zero_point_energy_kJ_per_mol": 178.2, "B3LYP-D4_symmetric_stretch_of_the_bonds_to_the_centre_cm⁻¹": 607, "symmetry_number": 6, "searched": {"relaxations by the learned potential": 264, "constitutions ranked by DFT": 7, "forms that DFT began to relax": 7}, "other_forms": [{"form": "[GeO(OH)₃]⁻", "spin": "singlet", "shape": "tetrahedral", "donors": {"OH": 3, "O": 1}, "free_energy_above_it_with_no_outer_waters_kJ_per_mol": {"ωB97M-V": 12.7, "PBE0-D3(BJ)": 8.2, "r²SCAN-D4": 15.8, "LC-ωPBE-D3(BJ)": 8.3}}], "its_clusters_with_outer_waters": [{"hydrogen_bonds_given_to_the_outer_waters": 5, "hydrogen_bonds_taken_from_them": 7, "ωB97M-V_charge_on_them_e": -0.33, "B3LYP-D4_bonds_to_the_centre_Å": {"OH": [1.814, 1.826, 1.83, 1.887, 1.918]}, "ωB97M-V_chemical_potential_less_that_with_no_outer_waters_kJ_per_mol": -2.9}, {"hydrogen_bonds_given_to_the_outer_waters": 3, "hydrogen_bonds_taken_from_them": 6, "ωB97M-V_charge_on_them_e": -0.33, "B3LYP-D4_bonds_to_the_centre_Å": {"OH": [1.812, 1.829, 1.837, 1.879, 1.902]}, "ωB97M-V_chemical_potential_less_that_with_no_outer_waters_kJ_per_mol": -7.5}, {"hydrogen_bonds_given_to_the_outer_waters": 5, "hydrogen_bonds_taken_from_them": 6, "ωB97M-V_charge_on_them_e": -0.28, "B3LYP-D4_bonds_to_the_centre_Å": {"OH": [1.824, 1.827, 1.827, 1.871, 1.932]}, "ωB97M-V_chemical_potential_less_that_with_no_outer_waters_kJ_per_mol": 8.0}]}, {"species": "H₂O₂", "spin": "singlet", "the_ligands'_movable_protons_are_on": {"O": 2}, "most_positive_proton": {"on": "O", "ωB97M-V_charge_e": 0.427, "B3LYP-D4_bond_length_Å": 0.975}, "ωB97M-V_most_negative_donor's_charge_e": -0.43, "ωB97M-V_levels_eV": {"highest filled": -11.226, "lowest empty": 1.436}, "ωB97M-V_dipole_D": 2.77, "ωB97M-V_SMD_solvation_energy_kJ_per_mol": -37.8, "CCSD_T1_diagnostic": 0.012, "B3LYP-D4_zero_point_energy_kJ_per_mol": 68.7, "symmetry_number": 2, "searched": {"relaxations by the learned potential": 88, "constitutions ranked by DFT": 1, "forms that DFT began to relax": 1}, "its_clusters_with_outer_waters": [{"hydrogen_bonds_given_to_the_outer_waters": 2, "hydrogen_bonds_taken_from_them": 3, "ωB97M-V_charge_on_them_e": 0.06, "ωB97M-V_chemical_potential_less_that_with_no_outer_waters_kJ_per_mol": 17.4}, {"hydrogen_bonds_given_to_the_outer_waters": 2, "hydrogen_bonds_taken_from_them": 3, "ωB97M-V_charge_on_them_e": 0.05, "ωB97M-V_chemical_potential_less_that_with_no_outer_waters_kJ_per_mol": 14.0}, {"hydrogen_bonds_given_to_the_outer_waters": 2, "hydrogen_bonds_taken_from_them": 3, "ωB97M-V_charge_on_them_e": 0.04, "ωB97M-V_chemical_potential_less_that_with_no_outer_waters_kJ_per_mol": 11.1}]}, {"species": "[Ge(HO₂)(OH)₄]⁻", "spin": "singlet", "coordination_number": 5, "shape": "trigonal bipyramidal", "opposite_each_other": ["O of HO₂ and OH"], "bonds_to_the_centre": [{"donor": "O of HO₂", "B3LYP-D4_lengths_Å": [1.954], "ωB97M-V_bond_orders": [0.5]}, {"donor": "OH", "B3LYP-D4_lengths_Å": [1.817, 1.821, 1.831, 1.86], "ωB97M-V_bond_orders": [0.7, 0.69, 0.67, 0.62]}], "ωB97M-V_charges_e": {"Ge": 1.7, "HO₂": -0.65, "OH, on average": -0.51}, "the_ligands'_movable_protons_are_on": {"O": 1}, "most_positive_proton": {"on": "O", "ωB97M-V_charge_e": 0.401, "B3LYP-D4_bond_length_Å": 0.97}, "ωB97M-V_levels_eV": {"highest filled": -9.418, "lowest empty": 0.732}, "ωB97M-V_dipole_D": 3.21, "ωB97M-V_SMD_solvation_energy_kJ_per_mol": -286.9, "CCSD_T1_diagnostic": 0.014, "B3LYP-D4_zero_point_energy_kJ_per_mol": 186.8, "symmetry_number": 3, "searched": {"relaxations by the learned potential": 396, "constitutions ranked by DFT": 33, "forms that DFT began to relax": 11}, "B3LYP-D4_harmonic_wavenumbers_cm⁻¹": "66 116 132 173 230 258 282 290 303 309 328 335 351 413 470 556 609 624 639 879 907 924 932 940 1360 3622 3780 3797 3800 3809", "B3LYP-D4_atoms_Å": "Ge 0.000 0.000 0.000; O -2.143 -1.731 0.626; O -1.876 -0.525 -0.146; O -0.224 -0.181 1.808; O 0.552 -1.455 -0.936; O -0.507 1.535 -0.839; O 1.772 0.555 0.101; H -1.742 -1.509 1.491; H 0.633 -0.139 2.257; H -0.215 -1.998 -1.173; H -1.468 1.555 -0.968; H 1.831 1.442 0.483", "its_clusters_with_outer_waters": [{"hydrogen_bonds_given_to_the_outer_waters": 4, "hydrogen_bonds_taken_from_them": 8, "ωB97M-V_charge_on_them_e": -0.29, "B3LYP-D4_bonds_to_the_centre_Å": {"O of HO₂": [2.008], "OH": [1.815, 1.816, 1.816, 1.855]}, "ωB97M-V_chemical_potential_less_that_with_no_outer_waters_kJ_per_mol": 4.4}], "the_first_cluster's_B3LYP-D4_atoms_Å": "Ge 0.000 0.000 0.000; O -1.317 -2.541 0.330; O -1.623 -1.179 -0.070; O -0.327 0.258 1.768; O 0.986 -1.454 -0.460; O -0.900 1.119 -1.110; O 1.540 1.025 -0.132; H -1.359 -2.483 1.323; H 0.412 0.698 2.260; H 0.416 -2.237 -0.321; H -1.871 0.969 -1.263; H 1.409 1.951 -0.418; O -4.464 1.626 0.936; H -3.656 1.981 1.378; H -4.434 0.670 1.170; O 3.535 0.822 1.575; H 2.829 0.938 0.870; H 4.275 1.390 1.313; O -1.092 3.685 -0.158; H -1.773 4.154 -0.665; H -1.056 2.775 -0.548; O 0.464 2.068 -3.290; H -0.085 1.677 -2.567; H -0.171 2.487 -3.890; O 3.293 -1.948 1.034; H 2.479 -1.805 0.499; H 3.544 -1.038 1.296; O 1.503 3.702 -1.243; H 1.234 3.254 -2.076; H 0.644 3.932 -0.831; O -2.089 2.434 2.142; H -1.752 3.011 1.421; H -1.536 1.625 2.058; O -1.546 -1.856 2.968; H -1.068 -1.046 2.657; H -2.484 -1.634 2.813; O -3.366 -1.605 -2.104; H -2.687 -1.508 -1.388; H -4.024 -2.218 -1.743; O 1.575 1.416 3.373; H 2.394 1.304 2.832; H 1.437 2.374 3.425; O -3.891 -1.016 1.465; H -4.469 -1.721 1.138; H -3.113 -1.014 0.853; O -3.548 1.137 -1.643; H -3.724 0.188 -1.822; H -3.935 1.322 -0.753"}], "run_times": ["a search by a learned potential (OrbMol-v2, with a cheap continuum), with single points by B3LYP-D4 in C-PCM water in PySCF, 4 runs (3 to 15 atoms): 18 to 122 s each on 8 vCPUs (AMD EPYC, Intel Xeon).", "relaxation of the likeliest forms by B3LYP-D4 in C-PCM water, in PySCF, 3 runs (3 to 11 atoms): 17 to 216 s each on 4 vCPUs (AMD EPYC).", "a search by a learned potential (OrbMol-v2, with a cheap continuum), with single points and forces by B3LYP-D4 in C-PCM water in PySCF, 3 runs (14 to 15 atoms): 85 to 227 s each on 8 vCPUs (AMD EPYC, Intel Xeon).", "relaxation of the likeliest forms by B3LYP-D4 in C-PCM water, in PySCF, 4 runs (12 to 15 atoms): 85 to 274 s each on 8 vCPUs (AMD EPYC, Intel Xeon).", "vibrations by B3LYP-D4 in C-PCM water, in PySCF, 5 runs (3 to 12 atoms): 5 to 447 s each on 4 vCPUs (AMD EPYC).", "def2-TZVPD single points in PySCF, in four functionals in SMD water, and in ωB97M-V also in C-PCM and a vacuum, 10 runs (3 to 12 atoms): 11 to 181 s each on 4 vCPUs (AMD EPYC, Intel Xeon).", "a search for forms with more bound waters by a learned potential (OrbMol-v2, with a cheap continuum), with single points by B3LYP-D4 in C-PCM water in PySCF, 2 runs (14 to 15 atoms): 29 to 38 s each on 8 vCPUs (AMD EPYC).", "a search of outer waters by a learned potential (OrbMol-v2, with a cheap continuum), 7 runs (40 to 48 atoms): 629 to 770 s each on 32 vCPUs (AMD EPYC).", "relaxation with outer waters by B3LYP-D4 in C-PCM water, in PySCF, 7 runs (40 to 48 atoms): 251 to 612 s each on 16 vCPUs (AMD EPYC).", "vibrations with outer waters by B3LYP-D4 in C-PCM water, in PySCF, 11 runs (40 to 48 atoms): 796 to 1,504 s each on 32 vCPUs (AMD EPYC, Intel Xeon).", "def2-TZVPD single points in PySCF, in three functionals in SMD water, 4 runs (47 to 48 atoms): 666 to 1,041 s each on 16 vCPUs (AMD EPYC, Intel Xeon).", "def2-TZVPD single points in PySCF, in three functionals in SMD water, 3 runs (40 atoms): 822 to 1,223 s each on 8 vCPUs (AMD EPYC)."]}